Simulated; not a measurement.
{"formula": "InTi4S8", "space_group": "R-3m", "property": "plasma frequency and Fermi velocity", "method": {"name": "r²SCAN", "program": "The DFT code and BoltzTraP2 26.3.1", "known_error": "In our tests on 28 metals, its plasma frequencies missed the measured ones by 13% in the median and were mostly too high, most of all in the magnets Fe and FeSn, at 1.7 and 2.6 times the measured."}, "notes": ["BoltzTraP2 interpolated the bands from 264 irreducible k-points. The sums over the Fermi surface are at 300 K, without spin–orbit coupling. The plasma frequency is Drude's, unscreened. All electrons are taken to have one mean free path λ, which isn't calculated. Correlations that make electrons heavier are left out."], "values": {"plasma_frequency_eV": 1.96, "rms_fermi_velocity_1e5_m_per_s": 3.1, "resistivity_times_mean_free_path_1e-16_ohm_m2": 41.3, "lowest_plasma_frequency_eV": 0.99, "highest_plasma_frequency_eV": 2.29, "resistivity_times_mean_free_path_along_best_axis_1e-16_ohm_m2": 30.5, "resistivity_times_mean_free_path_along_worst_axis_1e-16_ohm_m2": 142}, "structure": {"cell": {"a": 6.843, "c": 20.576}, "sites": [["In", "3a", 0, 0, 0], ["Ti", "3b", 0, 0, 0.5], ["Ti", "9d", 0.5, 0, 0.5], ["S", "6c", 0, 0, 0.235], ["S", "18h", 0.166, 0.834, 0.0967]], "relaxed_in": "r²SCAN", "starting_structure": "a calculated one from the Alexandria database"}, "ground_state": {"method": "r²SCAN", "program": "dft", "energy_above_hull_meV_per_atom": 13, "magnetic_order": "none"}, "notes_on_the_results": {"notes": ["The plasma frequency is 2.29 eV in the ab plane and 0.99 along c, with a root mean square of 1.96. On their own k-mesh, these sums have 0.33 states per eV and atom at the Fermi level.", "The resistivity times λ is 30.5 × 10⁻¹⁶ Ω m² in the ab plane and 142 along c, with a harmonic mean of 41.3.", "The remaining notes are on the crystal's structure and ground state.", "Another structure of this formula, one built by analogy with a form of GaTi₄S₈, in space group F-43m, lies 11 meV per atom below the crystal."]}, "run_times": {"this_property": ["r²SCAN single point with band energies, 5 runs (13 atoms, 196 k-points): from 8 s (bands at 40 k-points) to 22 s (bands at 320 k-points) on 16 vCPUs (AMD EPYC), summing to 83 s.", "BoltzTraP2, band interpolation and Boltzmann transport, 3 runs (13 atoms, 6 bands): from 2 s (40 irreducible k-points) to 3 s (264 irreducible k-points) on 4 vCPUs (Intel Xeon), summing to 7 s.", "Together these used 23 vCPU-minutes."]}}